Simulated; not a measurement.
{"formula": "LaAg3Al2", "space_group": "P6/mmm", "property": "surface energy and work function", "of": {"face": "(1 1 -2 1)", "termination": "half a plane of Ag, with LaAg2Al2 at 1.19 Å beneath it as cut"}, "method": {"name": "r²SCAN on a slab", "program": "dft", "known_error": "In our r²SCAN tests, work functions were 0.2 eV too low on average and up to 0.7 (37 faces of 16 crystals), and five elements' mean surface energies within 21% of measurement; compounds' are untested."}, "notes": ["The surface stress is rough: in our test on one face of a metal, it went from 0.8 to 1.9 N/m with the mesh and the thickness.", "The cut leaves half of one plane on each side, and a face that ends in a whole plane can have very different values.", "The slab is bare and stoichiometric. A learned potential (PET-OMat) chose its cut and starting positions, from which r²SCAN relaxed it. A reconstruction may have been missed, and no other thickness was tried.", "The remaining notes are on the crystal's structure and ground state.", "A real form can lie above another if it is made at high pressure or temperature. DFT can also misrank two forms, as r²SCAN puts rutile above anatase, and hcp Co above bcc."], "values": {"surface_energy_J_per_m2": 1.02, "work_function_eV": 3.61, "tensile_surface_stress_averaged_over_directions_N_per_m": 1.5, "outer_atoms_move_out_from_slab_middle_A": {"Ag": -0.52}}, "structure": {"cell": {"a": 5.754, "c": 4.239}, "sites": [["La", "1a", 0, 0, 0], ["Ag", "3g", 0.5, 0, 0.5], ["Al", "2c", "1/3", "2/3", 0]], "relaxed_in": "r²SCAN", "starting_structure": "a calculated one from the Materials Project", "slab": {"atoms": 60, "thickness_A": 11.9, "surface_cell": {"a": 7.15, "b": 14.29, "gamma": 91.6}}}, "ground_state": {"method": "r²SCAN", "program": "dft", "energy_above_hull_meV_per_atom": 85, "magnetic_order": "none"}, "notes_on_the_results": {"notes": ["The cut breaks 15.7 La–Ag (3.57 Å), 11.8 Ag–Al (2.69 Å), 7.8 Ag–Ag (2.88 Å), 7.8 La–Al (3.32 Å) and 2.0 La–La (4.24 Å) bonds per nm², for the two new faces together.", "Another cut of this face gives 1.05 J/m², as the mean of its two sides.", "The remaining notes are on the crystal's structure and ground state.", "The crystal lies 85 meV per atom above another structure of this formula, one from the Materials Project in space group Cmmm."]}, "run_times": {"this_property": ["The learned potential PET-OMat, first guess at the structure, which DFT may not use (6 atoms): 10 s on 4 vCPUs (AMD EPYC).", "The learned potential PET-OMat, screening and relaxations of candidate slabs, 3 runs (at most 112 atoms): from 31 s (1 face) to 4.1 min (12 faces) on 16 vCPUs, summing to 5.4 min.", "r²SCAN relaxation in a fixed cell, 7 runs (cell with vacuum): from 20 s (24 atoms, 49 k-points, 6 steps) to 2.8 min (60 atoms, 18 k-points, 5 steps) on 16 vCPUs (AMD EPYC), summing to 8.9 min.", "r²SCAN single point, 10 runs: from 17 s (24 atoms, 100 k-points, cell with vacuum) to 2.2 min (60 atoms, 32 k-points, cell with vacuum) on 16 vCPUs (AMD EPYC), summing to 9.3 min.", "r²SCAN single point, 3 runs (6 atoms): from 17 s (1,600 k-points) to 47 s (1,792 k-points) on 4 vCPUs (AMD EPYC), summing to 1.8 min.", "Together these used 6.4 vCPU-hours.", "These runs were for 7 cuts of its faces together."]}}